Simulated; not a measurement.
{"series": "recombinative desorption, as the site changes (reaction: Cl* + H* → HCl(g); crystal: Si₀.₇₅Ge₀.₂₅; face: (001)-2×1; cover of the other sites: none; strain: that of growth on Si)", "what_changes": "the site", "about": "These values are gathered from the members' own records, and the series may have further members that aren't given here. A pair of members is compared in the methods that have both. The methods disagree on it if two put it in opposite orders, each by more than any stated margin, and it's otherwise too close to tell if one is within that margin. Signs are counted likewise. A percentage is null where the mean size is within the margin. Agreement between methods doesn't show that they're right.", "quantities": [{"quantity": "the largest rise on the whole way from the reactants to the products, any desorption included, in eV", "methods_and_checks": ["Plane-wave PAW DFT on slabs in the DFT code, with no zero-point terms. A learned potential proposed the structures, r²SCAN+rVV10 converged them, and any other method is a single point on those. This sort of step missed our check against measurements. Against 6 measured barriers to the desorption of H₂ from Si, Ge and diamond, and of HCl and HBr from Ge, with zero-point terms added and the lowest of our mechanisms for each, r²SCAN+rVV10 was off by 0.33 eV on average (15% of their mean size), and too high in 4. On the same structures the error was 0.34 eV (15%) in HSE06-D3(BJ), 0.43 eV (19%) in rev-vdW-DF2, 0.49 eV (21%) in RPBE. Of 8 differences over 0.3 eV between those cases, r²SCAN+rVV10 had the right sign in 8, and was off by 0.63 eV (39%) on average. Most of the references rest on desorption peaks with an assumed prefactor, and are uncertain by about 15%. The largest misses, on diamond, are each for one mechanism. RPBE has no dispersion term, so can put a state that dispersion binds, as it does a large adsorbed molecule, far too high. The methods' agreement is therefore also counted without it."], "members": [{"member": "at neighbouring atoms of two dimers in one row (Si–Cl and Si–H)", "note": "Its own record lists a doubt.", "r²SCAN+rVV10": 2.65, "HSE06-D3(BJ)": 2.54, "rev-vdW-DF2": 2.4, "RPBE": 2.08}, {"member": "at the two atoms of one dimer (Si–Cl and Si–H)", "note": "No saddle was found. Its own record lists a doubt.", "r²SCAN+rVV10": 2.86, "HSE06-D3(BJ)": 2.78, "rev-vdW-DF2": 2.58, "RPBE": 2.24}], "agreement": {"margin": 0.03, "all methods but RPBE": {"on_each_member's_sign": {"agree": 2, "disagree": 0}, "on_each_pair's_order": {"agree": 1, "disagree": 0}}, "all methods": {"on_each_member's_sign": {"agree": 2, "disagree": 0}, "on_each_pair's_order": {"agree": 1, "disagree": 0}}, "HSE06-D3(BJ) against r²SCAN+rVV10": {"on_each_member's_sign": {"agree": 2, "disagree": 0}, "on_each_pair's_order": {"agree": 1, "disagree": 0}, "mean_difference": -0.095, "mean_absolute_difference_as_percent_of_the_mean_size": 3.4, "mean_absolute_difference_in_changes_between_members_as_percent_of_their_mean_size": 14.3}, "rev-vdW-DF2 against r²SCAN+rVV10": {"on_each_member's_sign": {"agree": 2, "disagree": 0}, "on_each_pair's_order": {"agree": 1, "disagree": 0}, "mean_difference": -0.265, "mean_absolute_difference_as_percent_of_the_mean_size": 9.6, "mean_absolute_difference_in_changes_between_members_as_percent_of_their_mean_size": 14.3}, "RPBE against r²SCAN+rVV10": {"on_each_member's_sign": {"agree": 2, "disagree": 0}, "on_each_pair's_order": {"agree": 1, "disagree": 0}, "mean_difference": -0.595, "mean_absolute_difference_as_percent_of_the_mean_size": 21.6, "mean_absolute_difference_in_changes_between_members_as_percent_of_their_mean_size": 23.8}}}, {"quantity": "the reaction energy, in eV", "methods_and_checks": ["Plane-wave PAW DFT on slabs in the DFT code, with no zero-point terms. A learned potential proposed the structures, r²SCAN+rVV10 converged them, and any other method is a single point on those. This sort of step missed our check against measurements. Against 6 measured barriers to the desorption of H₂ from Si, Ge and diamond, and of HCl and HBr from Ge, with zero-point terms added and the lowest of our mechanisms for each, r²SCAN+rVV10 was off by 0.33 eV on average (15% of their mean size), and too high in 4. On the same structures the error was 0.34 eV (15%) in HSE06-D3(BJ), 0.43 eV (19%) in rev-vdW-DF2, 0.49 eV (21%) in RPBE. Of 8 differences over 0.3 eV between those cases, r²SCAN+rVV10 had the right sign in 8, and was off by 0.63 eV (39%) on average. Most of the references rest on desorption peaks with an assumed prefactor, and are uncertain by about 15%. The largest misses, on diamond, are each for one mechanism. RPBE has no dispersion term, so can put a state that dispersion binds, as it does a large adsorbed molecule, far too high. The methods' agreement is therefore also counted without it."], "members": [{"member": "at neighbouring atoms of two dimers in one row (Si–Cl and Si–H)", "note": "Its own record lists a doubt.", "r²SCAN+rVV10": 2.65, "HSE06-D3(BJ)": 2.54, "rev-vdW-DF2": 2.4, "RPBE": 2.04}, {"member": "at the two atoms of one dimer (Si–Cl and Si–H)", "note": "Its own record lists a doubt.", "r²SCAN+rVV10": 2.86, "HSE06-D3(BJ)": 2.78, "rev-vdW-DF2": 2.58, "RPBE": 2.24}], "agreement": {"margin": 0.03, "all methods but RPBE": {"on_each_member's_sign": {"agree": 2, "disagree": 0}, "on_each_pair's_order": {"agree": 1, "disagree": 0}}, "all methods": {"on_each_member's_sign": {"agree": 2, "disagree": 0}, "on_each_pair's_order": {"agree": 1, "disagree": 0}}, "HSE06-D3(BJ) against r²SCAN+rVV10": {"on_each_member's_sign": {"agree": 2, "disagree": 0}, "on_each_pair's_order": {"agree": 1, "disagree": 0}, "mean_difference": -0.095, "mean_absolute_difference_as_percent_of_the_mean_size": 3.4, "mean_absolute_difference_in_changes_between_members_as_percent_of_their_mean_size": 14.3}, "rev-vdW-DF2 against r²SCAN+rVV10": {"on_each_member's_sign": {"agree": 2, "disagree": 0}, "on_each_pair's_order": {"agree": 1, "disagree": 0}, "mean_difference": -0.265, "mean_absolute_difference_as_percent_of_the_mean_size": 9.6, "mean_absolute_difference_in_changes_between_members_as_percent_of_their_mean_size": 14.3}, "RPBE against r²SCAN+rVV10": {"on_each_member's_sign": {"agree": 2, "disagree": 0}, "on_each_pair's_order": {"agree": 1, "disagree": 0}, "mean_difference": -0.615, "mean_absolute_difference_as_percent_of_the_mean_size": 22.3, "mean_absolute_difference_in_changes_between_members_as_percent_of_their_mean_size": 4.8}}}]}